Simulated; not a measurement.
{"formula": "VCr2Ge", "space_group": "Ama2", "property": "orbital make-up of the electronic states", "method": {"name": "r²SCAN, with Löwdin's projections of the states", "program": "our DFT code", "known_error": "In our tests on 61 crystals, our DFT code and VASP agreed within 0.05 eV on a centre and 1 point on a share nine times in ten, but another choice of orbitals often changes a share by 10 to 60% of itself, and typically moves a centre by 0.1 eV, or by 0.3 for an early metal's d and 0.7 for a metal's p."}, "notes": ["Our DFT code projects the states on free atoms' orbitals, made orthogonal by Löwdin's method, and our own script averages over energy, so counts and shares are approximate.", "A shell's centre is the mean energy of the middle 80% of its filled states, over all its element's atoms, and its marks are the means around their 10% and 90% points. Its count includes its share of the bonds, so a formally empty shell has one too.", "Energies are from the Fermi level, and states are counted down to −17 eV. A shell may have gaps between its marks, so its centre is a mean and needn't be a level. Weight in a distant band can pull a mark far out, and the centre too.", "Densities of states are of both spins, and are converged to about 5%, except beside narrow peaks and in dips. Those at the Fermi level are averaged over about 0.1 eV, so beside a steep edge they take in its tail.", "The rest of the states lies in shells that aren't named, such as most elements' outer s, or in no orbital, as between the atoms. Most metals' empty p shells aren't projected on, so their neighbours' counts and shares take in part of that weight.", "The remaining notes are on the crystal's structure and ground state.", "r²SCAN puts the magnetic metals Cr, Fe and Co too low in energy beside many of their compounds, so one that has been made can seem unstable, most of all where that element is among its competing phases.", "r²SCAN can give a metal moments that are too large, or that the real one lacks, and can choose the wrong order."], "caution": "The crystal's structure or ground state is in some doubt; see the notes after the results.", "structure": {"cell": {"a": 4.656, "b": 6.594, "c": 6.573}, "sites": [["V", "4b", 0.25, 0.1244, 0], ["Cr", "4a", 0, 0, 0.3728], ["Cr", "4b", 0.25, 0.3743, 0.2498], ["Ge", "4b", 0.25, 0.2473, 0.6245]], "relaxed_in": "r²SCAN", "starting_structure": "a calculated one from the Open Quantum Materials Database"}, "values": {"filled_shells": {"V 3d": {"electrons_per_atom": 4.0, "centre_eV": -2.02, "lower_mark_eV": -4.5, "upper_mark_eV": -0.6}, "Cr 3d": {"electrons_per_atom": 5.2, "centre_eV": -2.18, "lower_mark_eV": -4.5, "upper_mark_eV": -0.6}, "Ge 4s": {"electrons_per_atom": 1.3, "centre_eV": -10.11, "lower_mark_eV": -11.0, "upper_mark_eV": -6.9}, "Ge 4p": {"electrons_per_atom": 3.1, "centre_eV": -4.18, "lower_mark_eV": -5.9, "upper_mark_eV": -1.8}}, "states_at_the_fermi_level_per_eV_per_atom": 0.52, "mean_states_per_eV_per_atom_in_ranges_from_the_fermi_level": {"−1.5 to 0 eV": 0.92, "−0.3 to 0 eV": 0.47, "0 to 0.3 eV": 0.57, "0 to 1.5 eV": 0.9}, "shares_at_the_fermi_level_percent": {"Cr 3d": 61, "V 3d": 29, "Ge 4p": 4, "Ge 4s": 1, "the rest": 6}, "states_at_the_fermi_level_per_eV_per_atom_of_its_element": {"V 3d": 0.61, "Cr 3d": 0.63, "Ge 4s": 0.011, "Ge 4p": 0.079}}, "ground_state": {"method": "r²SCAN", "program": "our DFT code", "energy_above_hull_meV_per_atom": 39, "magnetic_order": "ferrimagnetic"}, "notes_on_the_results": {"notes": ["Within 1.5 eV of the Fermi level the density of states, per eV and atom and averaged over about 0.1 eV, is highest (1.29) at +1.20 eV. Within 1.5 eV of the Fermi level it is lowest (0.45) at −0.20 eV.", "The remaining notes are on the crystal's structure and ground state.", "The crystal lies 39 meV per atom above another structure of this formula, one built by analogy with a form of Mn₂VGe, in space group Fm-3m.", "In its magnetic order, a distortion shifts atoms by up to 0.02 Å, which is averaged out in the structure that is given."]}, "run_times": {"this_property": ["Our DFT code, r²SCAN single point with density of states (16 atoms, 288 k-points, 1,400-point k-mesh for the density of states, spin-polarised): 4.1 min on 16 vCPUs (AMD EPYC)."]}}